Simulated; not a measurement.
{"formula": "AgCuZrSe3", "space_group": "Cmcm", "property": "spin–orbit splittings at the band edges", "method": {"name": "r²SCAN with spin–orbit coupling", "program": "dft", "known_error": "In our tests on 11 semiconductors with no atom heavier than tellurium, r²SCAN's split-off energies were typically 5% under the measured ones (in Carrier and Wei, arXiv:cond-mat/0403409), while its gaps are usually too narrow, and its spin splittings have had only one test against measurement (Sakano et al., arXiv:1205.3005)."}, "notes": ["The bands, and so the gap, were made self-consistent with spin–orbit coupling, with no atom moved.", "The crystal has an inversion, which with time reversal keeps every level twofold, so no band's spins are split.", "Coordinates of k are in the reciprocal axes of the conventional cell.", "The remaining notes are on the crystal's structure and ground state.", "r²SCAN puts Cu's and Ag's filled d levels too high, so such a compound's gap is typically 0.6 to 1.1 eV too narrow, and can close."], "structure": {"cell": {"a": 3.8, "b": 12.958, "c": 10.187}, "sites": [["Ag", "4c", 0, 0.2264, 0.25], ["Cu", "4c", 0, 0.532, 0.25], ["Zr", "4a", 0, 0, 0], ["Se", "4c", 0, 0.911, 0.25], ["Se", "8f", 0, 0.36, 0.5585]], "relaxed_in": "r²SCAN", "starting_structure": "a calculated one from the Open Quantum Materials Database"}, "values": {"r²SCAN_gap_without_the_coupling_eV": 0.39, "r²SCAN_gap_with_the_coupling_eV": 0.37, "valence_top_at": "zone-boundary point k = (0, 1, 0)", "conduction_bottom_at": "Γ", "valence_spin_splitting_meV": 0, "valence_spin_splitting_coefficient_α_eV_Å": 0, "conduction_spin_splitting_meV": 0, "conduction_spin_splitting_coefficient_α_eV_Å": 0}, "ground_state": {"method": "r²SCAN", "program": "dft", "energy_above_hull_meV_per_atom": 47, "magnetic_order": "none"}, "notes_on_the_results": {"notes": ["Without the coupling, neither edge is a threefold level that lies clear of the other bands, so no split-off energy is given."]}, "run_times": {"this_property": ["r²SCAN+SOC single point with band energies (12 atoms, 80 k-points, with a search for the band edges over many further k-points): 22 s on 16 vCPUs (AMD EPYC)."]}}